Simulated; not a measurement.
{"formula": "Tl2GaPaF8", "space_group": "I-4m2", "property": "spin–orbit splittings at the band edges", "method": {"name": "r²SCAN with spin–orbit coupling", "program": "dft", "known_error": "In our tests on 11 semiconductors with no atom heavier than tellurium, r²SCAN's split-off energies were typically 5% under the measured ones (in Carrier and Wei, arXiv:cond-mat/0403409), while its gaps are usually too narrow, and its spin splittings have had only one test against measurement (Sakano et al., arXiv:1205.3005)."}, "notes": ["The bands, and so the gap, were made self-consistent with spin–orbit coupling, with no atom moved.", "Coordinates of k are in the reciprocal axes of the conventional cell.", "The remaining notes are on the crystal's structure and ground state.", "Few compounds of Pa have been made, so a missing competing phase is likelier than usual.", "Where empty 5f levels set the gap, that in r²SCAN can be far narrower than a hybrid functional's, and we haven't tested it against measurement.", "With spin–orbit coupling a gap in r²SCAN is usually too narrow, so it needn't be nearer the real one than the gap without."], "structure": {"cell": {"a": 6.147, "c": 11.82}, "sites": [["Tl", "2a", 0, 0, 0], ["Tl", "2c", 0, 0.5, 0.25], ["Ga", "2b", 0, 0, 0.5], ["Pa", "2d", 0, 0.5, 0.75], ["F", "16j", 0.2052, 0.2888, 0.6415]], "relaxed_in": "r²SCAN", "starting_structure": "a calculated one from the Alexandria database"}, "values": {"r²SCAN_gap_without_the_coupling_eV": 3.31, "r²SCAN_gap_with_the_coupling_eV": 3.06, "valence_top_at": "zone-boundary point k = (0.5, 0.5, 0)", "conduction_bottom_at": "Γ", "valence_spin_splitting_meV": 0, "valence_spin_splitting_coefficient_α_eV_Å": "under 0.05", "conduction_spin_splitting_meV": 0, "conduction_spin_splitting_coefficient_α_eV_Å": "under 0.05"}, "ground_state": {"method": "r²SCAN", "program": "dft", "energy_above_hull_meV_per_atom": 109, "magnetic_order": "none"}, "notes_on_the_results": {"notes": ["Without the coupling, neither edge is a threefold level that lies clear of the other bands, so no split-off energy is given.", "Spins at the valence edge: the band's two branches lie within 1 meV of each other. Near the zone-boundary point k = (0.5, 0.5, 0) they have no splitting that is linear in k, or one with a coefficient under 0.05 eV Å.", "Spins at the conduction edge: the band's two branches lie within 1 meV of each other. Near Γ they have no splitting that is linear in k, or one with a coefficient under 0.05 eV Å."]}, "run_times": {"this_property": ["r²SCAN+SOC single point with band energies (12 atoms, 75 k-points, with a search for the band edges over many further k-points): 45 s on 16 vCPUs (Intel Xeon)."]}}